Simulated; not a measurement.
{"guest": "Pd", "face": "tetragonal MoSi₂(112)", "about": "Pd in place of Mo, from the face inwards. That bears on whether it gathers at the face of a growing film of MoSi2, or is buried in it. The face was cut from the crystal with a = 3.22, c = 7.87 Å, with Si outermost. Its outer atoms shift off their symmetric places, in patterns that lie within 0.02 eV a cell of one another.", "method": "Plane-wave PAW DFT in VASP 6.6.1, with its usual datasets at 450 eV. rev-vdW-DF2 made the structures, from the proposals of the learned potential PET-MAD. RPBE, BEEF-vdW and r²SCAN+rVV10 are single points on those, with all lengths scaled to each one's own lattice. The face is an ideal one, in a small cell with no other defect, and energies are electronic unless they say otherwise. The slab is Mo20Si48, 10.3 Å thick with its lowest 20 atoms held, in a cell of 0.83 nm² by 24 Å. Its k-mesh is 3×2 shifted for structures and 4×4 shifted for energies, which are extrapolated from a Gaussian smearing of 0.2 eV, and have a dipole correction. The slab's runs have no spin, and each state was tested for a magnet from one start in rev-vdW-DF2. As the clean slab relaxed, an atom moved by 0.34 Å from the ideal cut. Against rev-vdW-DF2's, lengths are +0.5% in RPBE, +0.0% in BEEF-vdW, -0.5% in r²SCAN+rVV10. The guest is counted from solid Pd, and the atom that it replaces from solid Mo, which needn't be in equilibrium with this compound.", "search": "One Mo atom was replaced in each of 3 of its planes. At each site, PET-MAD relaxed 32 starts up to 1.5 Å off the site, and DFT the lowest one or two that stayed within 2.4 Å of it and left the other atoms on theirs. Any structure in which whole planes of the film had slid was set aside, even if lower, since these values are for the unfaulted film. The guest may be lower between the atoms, on top of the face, or where a neighbour has filled the site, none of which is sought here, and nor is any barrier.", "known_errors": ["Our check against measurements, mostly quoted ones, had only lone atoms in pure metals, with no halogen and only two on a lattice site. It added the interstitials' zero-point energies. For the deepest H's energy against the enthalpy of solution in the bulk, in 14 cases (H), rev-vdW-DF2 was off by a mean 0.11 eV (24% of their mean size), and by 21% in the changes between them, which met our mark. The first figure is 42% in RPBE, 52% in BEEF-vdW and 23% in r²SCAN+rVV10. For the face's state against the deepest, beside the enthalpy of segregation, in 15 cases (C, S, Si and H), rev-vdW-DF2 was off by a mean 0.29 eV (23% of their mean size), and by 56% in the changes between them, which missed our mark. The first figure is 25% in RPBE, 25% in BEEF-vdW and 30% in r²SCAN+rVV10. Those on a lattice site were off by 0.70 eV (50%) and 0.75 eV (79%), against measurements that we had marked beforehand as weak.", "In random samples, the differences between a case's states and tops moved by a mean 0.01 eV (1% of their mean size) and at most 0.10 eV, in 174 cases, with two more k-points each way in rev-vdW-DF2. Lone atoms' formation energies then moved by a mean 0.01 eV (1% of their mean size) and at most 0.14 eV, in 171 cases. The Bader charges' grid wasn't tested.", "Our DFT code, a second code with its own datasets, differed on the energies between states and tops by a mean 0.02 eV (1% of their mean size) and at most 0.14 eV, in 122 cases, and in r²SCAN+rVV10 by a mean 0.02 eV (1% of their mean size) and at most 0.15 eV, in 122 cases. It didn't repeat the formation energies.", "On lattice sites, a larger slab moved those differences in rev-vdW-DF2 by a mean 0.11 eV (13% of their mean size) and at most 0.53 eV, in 18 cases, and the formation energies by a mean 0.09 eV (5% of their mean size) and at most 0.59 eV, in 20 cases.", "Between the atoms, a larger slab moved those differences in rev-vdW-DF2 by a mean 0.08 eV (4% of their mean size) and at most 0.37 eV, in 9 cases, and the formation energies by a mean 0.05 eV (4% of their mean size) and at most 0.20 eV, in 9 cases.", "With three times the starts, on the same potential, 1 of 119 states and 1 of 15 tops were new or over 0.05 eV lower."], "sites": [{"site_under_the_outermost_atoms_Å": 1.1, "the_guest_lies": "in the site", "formation_energy_eV": {"rev-vdW-DF2": 0.72, "RPBE": 0.83, "BEEF-vdW": 0.91, "r²SCAN+rVV10": 1.04, "range": "0.32 eV, 37% of their mean size", "signs": "agree"}, "energy_over_that_at_5.0_Å_eV": {"rev-vdW-DF2": -0.91, "RPBE": -0.86, "BEEF-vdW": -0.92, "r²SCAN+rVV10": -0.95, "range": "0.09 eV, 10% of their mean size", "signs": "agree"}, "in_rev-vdW-DF2": {"move_off_the_site_Å": 0.16, "height_over_the_clean_face's_outermost_atoms_Å": -1.3, "nearest_neighbours_Å": {"Si": [2.52, 2.56, 2.6, 2.6, 2.61, 2.68, 2.69, 2.7, 2.79]}, "bader_charge_e": -0.72, "largest_move_of_a_film_atom_Å": 0.33, "it_and_its_neighbours_Å": "Pd 0.00 0.00 -1.30; Si 0.00 -0.04 -3.82; Si 0.00 2.30 -2.42; Si -2.33 1.13 -1.61; Si 2.33 1.13 -1.62; Si 0.00 -2.33 -2.46; Si 2.24 -1.17 -0.40; Si -2.25 -1.18 -0.41; Si -0.04 2.20 0.28; Si 0.00 -2.35 0.21"}}, {"site_under_the_outermost_atoms_Å": 3.1, "the_guest_lies": "in the site", "formation_energy_eV": {"rev-vdW-DF2": 1.15, "RPBE": 1.19, "BEEF-vdW": 1.33, "r²SCAN+rVV10": 1.43, "range": "0.28 eV, 22% of their mean size", "signs": "agree"}, "energy_over_that_at_5.0_Å_eV": {"rev-vdW-DF2": -0.49, "RPBE": -0.5, "BEEF-vdW": -0.49, "r²SCAN+rVV10": -0.56, "range": "0.07 eV, 14% of their mean size", "signs": "agree"}, "in_rev-vdW-DF2": {"move_off_the_site_Å": 0.14, "height_over_the_clean_face's_outermost_atoms_Å": -3.21, "nearest_neighbours_Å": {"Si": [2.54, 2.57, 2.58, 2.61, 2.61, 2.62, 2.69, 2.72, 2.98, 3.02]}, "bader_charge_e": -0.68, "largest_move_of_a_film_atom_Å": 0.27, "it_and_its_neighbours_Å": "Pd 0.00 0.00 -3.21; Si -0.01 -0.02 -5.75; Si -0.01 -0.02 -0.64; Si -0.02 -2.29 -4.39; Si 2.29 1.14 -3.71; Si -0.02 2.33 -4.38; Si -2.31 1.14 -3.70; Si 2.30 -1.17 -2.45; Si -2.34 -1.17 -2.45; Si -0.02 2.39 -1.42; Si -0.02 -2.37 -1.33"}}, {"site_under_the_outermost_atoms_Å": 5.0, "the_guest_lies": "in the site", "formation_energy_eV": {"rev-vdW-DF2": 1.63, "RPBE": 1.69, "BEEF-vdW": 1.83, "r²SCAN+rVV10": 1.99, "range": "0.36 eV, 20% of their mean size", "signs": "agree"}, "in_rev-vdW-DF2": {"move_off_the_site_Å": 0.02, "height_over_the_clean_face's_outermost_atoms_Å": -5.02, "nearest_neighbours_Å": {"Si": [2.62, 2.66, 2.66, 2.67, 2.67, 2.67, 2.68, 2.69, 2.71, 2.71], "Mo": [3.19, 3.2]}, "bader_charge_e": -0.62, "largest_move_of_a_film_atom_Å": 0.18, "it_and_its_neighbours_Å": "Pd 0.00 0.00 -5.02; Si 0.00 0.00 -7.64; Si 0.00 -0.02 -2.36; Si -2.32 1.13 -5.68; Si 2.32 1.13 -5.68; Si -2.31 -1.13 -4.32; Si 0.00 2.29 -3.65; Si 2.32 -1.13 -4.32; Si 0.01 -2.31 -6.41; Si 0.00 -2.34 -3.66; Si 0.00 2.33 -6.40; Mo -2.26 1.12 -3.07; Mo 2.27 1.12 -3.07"}}], "doubts": ["Some of these results are doubtful; see the notes after them."], "notes_on_the_results": {"doubts": ["The state at 1.1 Å isn't the lowest that was found. A structure with one of the film's atoms moved by over 1.5 Å lies 0.36 eV lower, in rev-vdW-DF2 on the structures' mesh, and such structures weren't sought for themselves."]}, "run_times": ["rev-vdW-DF2 single points on a crystal at several volumes in VASP, 3 runs (1 to 3 atoms): 353 to 444 s each on 16 vCPUs (AMD EPYC).", "RPBE single points on a crystal at several volumes in VASP, 3 runs (1 to 3 atoms): 25 to 72 s each on 16 vCPUs (AMD EPYC).", "BEEF-vdW single points on a crystal at several volumes in VASP, 3 runs (1 to 3 atoms): 225 to 454 s each on 16 vCPUs (AMD EPYC, Intel Xeon).", "r²SCAN+rVV10 single points on a crystal at several volumes in VASP, 3 runs (1 to 3 atoms): 84 to 568 s each on 16 vCPUs (AMD EPYC).", "a search with the learned potential PET-MAD, 4 runs (68 atoms): 60 to 81 s each on 16 vCPUs (AMD EPYC).", "rev-vdW-DF2 relaxation of a slab in VASP, with the learned potential PET-MAD choosing the steps, 7 runs (68 atoms): 604 to 1,093 s each on 16 vCPUs (AMD EPYC, Intel Xeon).", "rev-vdW-DF2 single point on a slab in VASP, with Bader's charges by critic2, 4 runs (68 atoms): 521 to 659 s each on 16 vCPUs (AMD EPYC).", "RPBE, BEEF-vdW and r²SCAN+rVV10 single points on a slab in VASP, 4 runs (68 atoms): 2,379 to 4,708 s each on 16 vCPUs (AMD EPYC, Intel Xeon).", "rev-vdW-DF2 test for spin in VASP, 4 runs (68 atoms): 869 to 1,101 s each on 16 vCPUs (AMD EPYC)."]}